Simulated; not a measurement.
{"title": "the first reaction of H₂O₂ near the Si–Si back bond of (*Si)₂(*SiH)SiH, on Si(100)-(2×1), with one H on each dimer atom (doped with P)", "sort": "an etchant's first reaction at a bond", "process": "chemical etching, by neutral molecules or atoms in a vacuum, with no ions, light or solvent", "equation": "the surface + H₂O₂(g) → H₂O (near the surface, with no covalent bond to it) + O (on its neighbour Si41 and a further Si46), with the surface's Si35–Si46 and P37–Si41 parted", "notation": "A star marks an atom that is bound to the rest of the solid, a dot a dangling bond, and (g) one molecule or atom in the gas.", "surface": "Si(100)-(2×1), with one H on each dimer atom. P took the place of one Si atom below the surface, two bonds from the reacting atom. The cell is neutral.", "molecules": ["H₂O₂, hydrogen peroxide"], "method": {"slab": "The slab was cut from the bulk crystal, with 7 atomic layers and an H-capped back. The lowest 2 layers and their H are held. For this record DFT relaxed all but the 32 held atoms of the slab's 80 (Si₅₅PH₂₄), in a periodic cell of 10.87 by 10.87 Å at 90° (1.18 nm²) that is 25 Å high. The cell's sides and the held atoms' places were set beforehand, with our DFT code, another plane-wave PAW code.", "dft": "Plane-wave PAW DFT in VASP 6.6.1, with a cutoff of 500 eV, a 2×2 mesh of k-points shifted from Γ by 0.5 and 0.5 of a step, Gaussian smearing of 0.01 eV and a dipole correction. Each gas is one molecule in a box, at the same cutoff. The PAW datasets are VASP's H_GW, O_GW_new, P_h and Si, whose projectors are applied in real space on slabs. Structures were converged on r²SCAN+rVV10's own forces, to 0.03 eV/Å unless a doubt says otherwise, by our optimiser, in which a learned potential only chooses the next point. Each energy is then a single point from a fresh start, with its total moment held at a whole number. Where a closed shell on a slab had orbitals that polarise easily, or a narrow gap, a start with opposed moments was tried too, and a triplet if that won, if the gap was narrow or, in r²SCAN+rVV10, if one atom had filled and empty levels close together. A molecule with a small gap was tried at other total moments. Other methods began from r²SCAN+rVV10's moments, and on a slab kept an open shell's total. The lowest state is given, and that search can miss a lower one. The values in HSE06-D3(BJ), rev-vdW-DF2 and RPBE are such single points on r²SCAN+rVV10's structures, and not those methods' own minima or saddles. RPBE has no dispersion term, so can put a state that dispersion binds, as it does a large adsorbed molecule, far too high. Short launches in RPBE start each run, seed its spins, and print the charges of r²SCAN+rVV10's orbitals, which they then hold still. Their energies and forces, of which VASP can warn, aren't used. HSE06's exact exchange is on VASP's coarser grid (PRECFOCK = Fast), which by an estimate puts about 1% of such cases off by 0.02 to 0.05 eV, or over 10% of a small value.", "search": "Paths were searched with the potential PET-MAD (PET-MAD-S 1.6, learned from r²SCAN without spin), with D3(BJ) added. From 5 choices of reacting atoms it relaxed 112 poses with the bonds half made, tried to climb from 17 of them to saddles, and drove the bonds from 10 other starts, and found 14 paths, repeats included. The choices were of these sorts: end on; side on. 5 of the lowest paths were then tried in DFT. The record gives one that runs downhill from the gas if there is one, and otherwise the lowest, preferring those without side reactions. Each saddle has a negative curvature in DFT, and was followed down on both sides. A lower path, or another reaction altogether, may exist. Any barrier between the gas and the path's start wasn't searched for in DFT. Beside those counts, a second search from 40 new starts, with another learned potential, offered DFT no further path. Paths that begin after some other reaction were refused. That was so for 1 of the first search's tries, so another reaction may come first.", "zero_point_terms": "They are harmonic, from the vibrations of 11 atoms at and around the reacting bonds, with all the others held. DFT's are from central differences of 0.03 Å, which soften the turning of an X–H, so that a free H₂'s or HF's reads up to about 200i cm⁻¹. "}, "known_errors": ["Where 17 saddles from the same search were set against experiments, mostly for small molecules on silicon and metals, r²SCAN+rVV10's energy from the gas was off by 0.38 eV on average (70% of their mean size), and too low in 16. Against seven measured activation energies of eliminations from silanes, halodisilanes and germanes in the gas, r²SCAN+rVV10 with zero-point terms was off by 0.18 eV on average (8%), and missed our mark on the changes between like reactions (0.28 eV off, or about 100% of their mean size). On those molecules ωB97M-V (7%) and CCSD(T) (5%) met our marks. The highest step of one atom's removal didn't predict the measured activation energies of eight whole etches of Si and SiO₂, and missed our mark. Three of those, all by halogens or their atoms, had a stage for which no path to a stable product was found, and the other five were off by 0.8 eV on average (about 80%). These checks, and any counts of repeated searches, are from calculations in our DFT code, another code. The quickest 26 of 28 steps that were searched afresh in both codes had the same sort of outcome, though in one a search found only a part of the path. Their r²SCAN+rVV10 barriers and other energies differed by a mean 0.018 eV (under 2%), and by at most 0.05 eV but for two reaction energies (0.13 and 0.28 eV), whose searches probably found different products. The other 2 weren't compared.", "In a random 44 steps with a whole barrier, a harder search from another seed moved that by a mean 0.04 eV (3%), and lowered no highest saddle by over 0.05 eV, but in two it found only a barrier 0.3 or 0.5 eV (5 or 48%) higher. Of eight with a partial or stray path, it lowered one by 1.05 eV (75% of those barriers' mean). Of 11 with no barrier, it gave a saddle in one. ", "Energies are electronic ones, extrapolated to no smearing, with no zero-point, thermal or entropy terms and no spin–orbit coupling. They hold for this slab and coverage, and the slab's size wasn't varied for this case.", "Only this bond was searched, so the etchant may react more easily at another. ", "One dopant atom in so small a slab is very heavy doping (about 2% of its Si atoms), with no depletion layer. Where its carrier leaves the band for the reacting site, the k-mesh is coarse: in our DFT code a finer one lowered two such barriers on B-doped Si by 0.09 eV (6%). "], "doubts": ["This is the flat monohydride, whereas a wafer that was last cleaned in HF is rougher and richer in H.", "Some of these results are doubtful; see the notes after them."], "reacting_bonds": {"mechanism_searched": "A search for the cleavage of just this bond found no path from the whole etchant and surface. So this one asked only for one O–O bond's parting beside it, and the equation tells what followed.", "how_the_search_began": "end on", "bonds_to_break": ["O81–O82"], "pairs_that_the_search_drew_together": ["Si41–O81"]}, "outcome": "One saddle was found on the path.", "values": [{"quantity": "barrier", "definition": "The energy of the saddle less that of the path's start.", "eV": {"r²SCAN+rVV10": 0.26, "HSE06-D3(BJ)": 0.53, "rev-vdW-DF2": 0.14, "RPBE": 0.22}, "agreement": "The slab's 3 methods with dispersion span 0.39 eV, or 150% of r²SCAN+rVV10's value.", "zero_point_term_to_add_eV": {"r²SCAN+rVV10": -0.1}}, {"quantity": "saddle's energy from the gas", "definition": "The energy of the saddle less that of the reactants apart. It's negative where the saddle lies below the gas's level.", "eV": {"r²SCAN+rVV10": -0.07, "HSE06-D3(BJ)": 0.26, "rev-vdW-DF2": -0.16, "RPBE": 0.36}, "agreement": "The slab's 3 methods with dispersion disagree on the sign, and span 0.42 eV. RPBE, without dispersion, has the opposite sign to r²SCAN+rVV10.", "zero_point_term_to_add_eV": {"r²SCAN+rVV10": -0.06}}, {"quantity": "reverse barrier", "definition": "The energy of the saddle less that of the path's end.", "eV": {"r²SCAN+rVV10": 3.85, "HSE06-D3(BJ)": 4.02, "rev-vdW-DF2": 3.61, "RPBE": 3.76}, "agreement": "The slab's 3 methods with dispersion span 0.41 eV, or 11% of r²SCAN+rVV10's value.", "zero_point_term_to_add_eV": {"r²SCAN+rVV10": -0.05}}, {"quantity": "largest rise", "definition": "Each method's own largest rise from one state to a later one, between the reactants and the products, among the states that it calculated. In r²SCAN+rVV10 it's from the path's start to the saddle.", "eV": {"r²SCAN+rVV10": 0.26, "HSE06-D3(BJ)": 0.53, "rev-vdW-DF2": 0.14, "RPBE": 0.36}, "agreement": "The slab's 3 methods with dispersion span 0.39 eV, or 150% of r²SCAN+rVV10's value.", "zero_point_term_to_add_eV": {"r²SCAN+rVV10": -0.1}}, {"quantity": "adsorption energy", "definition": "The energy of the path's start less that of the reactants apart. It's negative where the gas binds, before it reacts. Only places near the reacting sites were searched.", "eV": {"r²SCAN+rVV10": -0.33, "HSE06-D3(BJ)": -0.27, "rev-vdW-DF2": -0.3, "RPBE": 0.14}, "agreement": "The slab's 3 methods with dispersion agree on the sign, and span 0.06 eV, or 18% of r²SCAN+rVV10's value. RPBE, without dispersion, has the opposite sign to r²SCAN+rVV10.", "zero_point_term_to_add_eV": {"r²SCAN+rVV10": 0.04}}, {"quantity": "reaction energy", "definition": "The energy of the path's end less that of the reactants apart. It's negative where the step releases energy. The product is the minimum in which this path ends, and may not be the lowest.", "eV": {"r²SCAN+rVV10": -3.93, "HSE06-D3(BJ)": -3.77, "rev-vdW-DF2": -3.77, "RPBE": -3.4}, "agreement": "The slab's 3 methods with dispersion agree on the sign, and span 0.16 eV, or 4% of r²SCAN+rVV10's value. RPBE, without dispersion, has the same sign as r²SCAN+rVV10.", "zero_point_term_to_add_eV": {"r²SCAN+rVV10": 0.0}}], "rate_constants": {"about": "log₁₀ of rates in s⁻¹ over one saddle at one site, by harmonic transition-state theory. Each takes its method's energies, and r²SCAN+rVV10's quantum vibrations of the atoms that the zero-point terms cover, with those under 50 cm⁻¹ raised to that. The spread is that of the methods with dispersion. It isn't the whole error, since tunnelling, other paths, anharmonic motion and the other atoms' entropy are left out. None is given where a barrier is too low for the theory, or from a molecule that the method binds by under 3kT. They haven't been checked against measurements, and aren't rates of growth or etching.", "tables": [{"of": "From the gas over the saddle. It's for a free site and an ideal gas at 1 Torr, and holds while adsorbed molecules mostly desorb again. None is given where they would mostly fill the site.", "rates": [{"celsius": 25, "log10_per_second": {"r²SCAN+rVV10": 4.9, "HSE06-D3(BJ)": -0.7, "rev-vdW-DF2": null, "RPBE": -2.4}}, {"celsius": 250, "log10_per_second": {"r²SCAN+rVV10": 4.4, "HSE06-D3(BJ)": 1.2, "rev-vdW-DF2": null, "RPBE": 0.2}}, {"celsius": 600, "log10_per_second": {"r²SCAN+rVV10": 4.4, "HSE06-D3(BJ)": 2.4, "rev-vdW-DF2": null, "RPBE": 1.9}}]}, {"of": "From the path's start over the saddle. The molecule can desorb instead, so this doesn't rank gases by how readily they react.", "rates": [{"celsius": 25, "log10_per_second": {"r²SCAN+rVV10": 10.3, "HSE06-D3(BJ)": 5.6, "rev-vdW-DF2": null, "RPBE": null}}, {"celsius": 250, "log10_per_second": {"r²SCAN+rVV10": 11.7, "HSE06-D3(BJ)": 9.1, "rev-vdW-DF2": null, "RPBE": null}}, {"celsius": 600, "log10_per_second": {"r²SCAN+rVV10": null, "HSE06-D3(BJ)": 11.0, "rev-vdW-DF2": null, "RPBE": null}}]}, {"of": "Backwards from the path's end over the saddle. ", "rates": [{"celsius": 25, "log10_per_second": {"r²SCAN+rVV10": -51.5, "HSE06-D3(BJ)": -54.4, "rev-vdW-DF2": -47.3, "RPBE": -49.8}, "spread_in_decades": 7.1}, {"celsius": 250, "log10_per_second": {"r²SCAN+rVV10": -23.7, "HSE06-D3(BJ)": -25.4, "rev-vdW-DF2": -21.4, "RPBE": -22.8}, "spread_in_decades": 4.0}, {"celsius": 600, "log10_per_second": {"r²SCAN+rVV10": -9.0, "HSE06-D3(BJ)": -9.9, "rev-vdW-DF2": -7.5, "RPBE": -8.4}, "spread_in_decades": 2.4}]}]}, "notes": ["HSE06-D3(BJ)'s values, and any that build on them, are less sure for the surface before the step, the path's start and the saddle, where r²SCAN+rVV10's gap is under 0.3 eV, since exact exchange on so few k-points can open a false gap."], "states": {"about": "All of these are r²SCAN+rVV10's, unless a key names another method. An atom's number is its place in the cell, and a bonded neighbour is any atom within about 1.3 times the sum of the covalent radii, which at a saddle can be a mere contact. Energies count from the surface before the step, with any arriving gas far away. An imaginary wavenumber is from DFT's curvature along a direction that the optimiser's model gave, so its size is roughly a lower limit. Stiff vibrations are the harmonic ones above 1300 cm⁻¹, of the atoms around the reacting bonds alone. An atom's moment is that within its Voronoi cell. A slab's gap and edges are those of the whole thin slab at its k-points, surface states and underside included, so they aren't the material's own. Those points omit Γ, so they can overstate even the slab's gap, and serve only to compare states. Where a molecule has no bound empty level, its LUMO is a state of its box. The dipole is the whole cell's, and is positive where its positive end is on top. Bader's charges are left out where their basins were doubtful, and on a slab with covalent bonds between like atoms, where their signs can mislead. Hirshfeld's are on another scale, and are usually several times smaller. ", "in_order": [{"state": "the surface before the step", "is": "a minimum", "stiff_vibrations_per_cm": [2156, 2161], "bonded_neighbours_Å": {"Si41": "P37 2.30, Si50 2.35, Si49 2.35, Si34 2.38"}, "hirshfeld_charges_e": {"Si41": 0.04}, "moments_muB": {"cell": 1.0}, "gap_eV": {"r²SCAN+rVV10": 0.0, "HSE06-D3(BJ)": 0.0}, "dipole_e_Å": 0.07}, {"state": "the arriving gas", "is": "a molecule of H₂O₂", "lengths_Å": {"O81–O82": 1.45}, "stiff_vibrations_per_cm": [1326, 1430, 3721, 3733], "bonded_neighbours_Å": {"O81": "H83 0.97, O82 1.45", "O82": "H84 0.97, O81 1.45"}, "hirshfeld_charges_e": {"O81": -0.16, "O82": -0.16}, "homo_lumo_gap_eV": {"r²SCAN+rVV10": 5.91, "HSE06-D3(BJ)": 7.35}}, {"state": "the path's start", "is": "a minimum", "energy_eV": -0.33, "lengths_Å": {"O81–O82": 1.45, "Si41–O81": 3.19}, "stiff_vibrations_per_cm": [1347, 1414, 2123, 2186, 3608, 3619], "bonded_neighbours_Å": {"Si41": "P37 2.32, Si49 2.35, Si50 2.35, Si34 2.38", "O81": "H83 0.97, O82 1.45", "O82": "H84 0.97, O81 1.45"}, "hirshfeld_charges_e": {"Si41": 0.05, "O81": -0.12, "O82": -0.14}, "moments_muB": {"cell": 1.0}, "gap_eV": {"r²SCAN+rVV10": 0.0, "HSE06-D3(BJ)": 0.0}, "dipole_e_Å": 0.02}, {"state": "the saddle", "is": "a saddle", "energy_eV": -0.07, "lengths_Å": {"O81–O82": 1.64, "Si41–O81": 2.67}, "imaginary_wavenumber_per_cm": 690, "stiff_vibrations_per_cm": [2147, 2154, 3673, 3696], "bonded_neighbours_Å": {"Si41": "Si49 2.35, Si50 2.35, Si34 2.38, P37 2.37", "O81": "H83 0.97", "O82": "H84 0.97"}, "hirshfeld_charges_e": {"Si41": 0.05, "O81": -0.14, "O82": -0.19}, "moments_muB": {"cell": 1.0, "O82": 0.18}, "gap_eV": {"r²SCAN+rVV10": 0.01, "HSE06-D3(BJ)": 0.04}, "dipole_e_Å": -0.12}, {"state": "the path's end", "is": "a minimum", "energy_eV": -3.93, "lengths_Å": {"O81–O82": 2.85, "Si41–O81": 1.72}, "stiff_vibrations_per_cm": [1639, 2143, 2159, 3627, 3840], "bonded_neighbours_Å": {"Si41": "O81 1.72, Si49 2.38, Si50 2.38, Si34 2.39", "O81": "Si46 1.71, Si41 1.72", "O82": "H84 0.96, H83 0.97"}, "hirshfeld_charges_e": {"Si41": 0.14, "O81": -0.29, "O82": -0.32}, "moments_muB": {"cell": 1.0, "Si35": 0.53}, "gap_eV": {"r²SCAN+rVV10": 0.71, "HSE06-D3(BJ)": 1.04}, "dipole_e_Å": -0.29, "other_bonds_since_the_reactants": "Si46–O81 and O82–H83 formed, and Si35–Si46, P37–Si41 and O81–H83 parted"}]}, "structures": {"about": "Positions in Å of the reacting groups and the atoms that hold them, with the vacuum along +z. The minima and saddles are r²SCAN+rVV10's. The slab is periodic in its plane, so two bonded atoms may be printed a cell apart.", "the path's start": "Si34 2.72 8.16 12.45; P37 5.43 5.45 12.16; Si41 4.17 6.70 13.65; Si46 1.27 9.59 13.69; Si49 3.24 4.92 14.87; Si50 5.97 7.62 14.84; O81 2.82 8.15 16.15; O82 3.22 7.73 17.48; H83 2.68 9.10 16.29; H84 4.17 7.61 17.35", "the saddle": "Si34 2.71 8.16 12.46; P37 5.42 5.46 12.19; Si41 4.14 6.73 13.73; Si46 1.28 9.58 13.72; Si49 3.25 4.89 14.87; Si50 5.99 7.62 14.88; O81 2.78 8.04 15.62; O82 2.41 7.85 17.20; H83 3.40 8.77 15.78; H84 2.63 6.91 17.24", "the path's end": "Si34 2.69 8.19 12.41; P37 5.35 5.53 12.24; Si41 3.69 7.18 14.33; Si46 1.68 9.19 14.35; Si49 3.18 4.95 14.99; Si50 5.92 7.70 15.00; O81 2.68 8.18 15.29; O82 3.44 8.60 18.01; H83 3.09 8.45 17.12; H84 2.76 8.27 18.60"}, "notes_on_the_results": {"doubts": ["By the path's end, Si35–Si46, P37–Si41 and O81–H83 parted too. The search didn't ask for that, and the energies include it.", "In the surface before the step, the path's start and the saddle the slab has no gap over its k-points, as where a carrier spreads through it, so its total moment is only the one that was imposed. "]}, "run_times": ["r²SCAN+rVV10 relaxation in VASP, with the learned potential PET-MAD choosing the steps (80 atoms): 1,114 s on 16 vCPUs (AMD EPYC).", "r²SCAN+rVV10 single point in VASP, after a rough start in RPBE, 16 runs (80 to 84 atoms): 298 to 780 s each on 32 vCPUs (AMD EPYC, Intel Xeon).", "search for the step's paths with the learned potential PET-MAD and D3(BJ), 2 runs (84 atoms): 1,544 to 5,573 s each on 16 vCPUs (AMD EPYC).", "starts for a second search with the learned potential PET-MAD and D3(BJ), 2 runs (84 atoms): 128 to 308 s each on 8 vCPUs (AMD EPYC, Intel Xeon).", "searches for saddles and their ends with a learned potential, and not DFT, 2 runs (84 atoms): 108 to 253 s each on one shared H100.", "r²SCAN+rVV10 relaxation in VASP, with the learned potential PET-MAD choosing the steps, 12 runs (80 to 84 atoms): 457 to 2,249 s each on 32 vCPUs (AMD EPYC, Intel Xeon).", "r²SCAN+rVV10 relaxation of a molecule in VASP, with the learned potential PET-MAD choosing the steps (4 atoms): 272 s on 8 vCPUs (AMD EPYC).", "r²SCAN+rVV10 single point of a molecule in VASP, after a rough start in RPBE (4 atoms): 99 s on 8 vCPUs (AMD EPYC).", "r²SCAN+rVV10 search for saddles and their ends in VASP, with the learned potential PET-MAD choosing the steps, 2 runs (84 atoms): 28,808 to 56,212 s each on 32 vCPUs (AMD EPYC, Intel Xeon).", "search for the lowest product with the learned potential PET-MAD and D3(BJ) (84 atoms): 417 s on 16 vCPUs (AMD EPYC).", "rev-vdW-DF2 single point of a molecule in VASP, after a rough start in RPBE (4 atoms): 37 s on 8 vCPUs (AMD EPYC).", "RPBE single point of a molecule in VASP, after a rough start in RPBE (4 atoms): 22 s on 8 vCPUs (AMD EPYC).", "HSE06-D3(BJ) single point of a molecule in VASP, after a rough start in RPBE (4 atoms): 30 s on 8 vCPUs (AMD EPYC).", "rev-vdW-DF2 single point in VASP, after a rough start in RPBE, 6 runs (80 to 84 atoms): 280 to 896 s each on 16 vCPUs (AMD EPYC, Intel Xeon).", "RPBE single point in VASP, after a rough start in RPBE, 6 runs (80 to 84 atoms): 244 to 510 s each on 16 vCPUs (AMD EPYC).", "HSE06-D3(BJ) single point in VASP, after a rough start in RPBE, 6 runs (80 to 84 atoms): 771 to 9,312 s each on 32 vCPUs (AMD EPYC, Intel Xeon).", "r²SCAN+rVV10 force constants by finite differences in VASP, 7 runs (80 to 84 atoms): 3,356 to 12,419 s each on 32 vCPUs (AMD EPYC, Intel Xeon).", "r²SCAN+rVV10 force constants by finite differences in VASP (4 atoms): 442 s on 8 vCPUs (AMD EPYC).", "search for open lines to the bond with the learned potential PET-MAD and D3(BJ) (84 atoms): 725 s on 16 vCPUs (AMD EPYC).", "r²SCAN+rVV10 search for a direct attack in VASP, with the learned potential PET-MAD choosing the steps, 2 runs (84 atoms): 7,466 to 7,619 s each on 32 vCPUs (AMD EPYC).", "search for an intact product with the learned potential PET-MAD and D3(BJ) (84 atoms): 499 s on 16 vCPUs (AMD EPYC)."]}